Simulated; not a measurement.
{"film": "amorphous HfSiO₄", "gas": "Ar", "method": "Plane-wave PAW DFT in VASP 6.6.1, at Γ, in fixed periodic cells with one neutral molecule or atom of the gas. The learned potential PET-MAD-S 1.6, with D3, proposed the sites and paths, and chose the optimiser's steps. Any structure here was then relaxed on r²SCAN+rVV10's own forces, with a cutoff of 400 eV and VASP's standard PAW datasets for most non-metals. Those settings also gave the vibrations, and leave multiple bonds such as N₂'s about 1% too long. Energies are single points at those structures, with more accurate datasets and a cutoff of 600 eV, in r²SCAN+rVV10, rev-vdW-DF2, PBE0-D3(BJ) and r²SCAN. The last lacks long-range dispersion, and any of them may prefer another site or path than the first's. Spin is assumed to be absent. Energies have no zero-point or thermal term, unless they say so.", "cells": "The film is modelled by 6 periodic cells, with no surface, which were chosen from 8 for a low energy, a wide gap and few dangling bonds. First the learned potential PET-MAD-S 1.6 quenched them from the melt at a median of about 70 K/ps, with springs to keep hot anions from pairing. r²SCAN, in an earlier build of our DFT code, then aged each by keeping whichever of over 100 local disturbances lowered it, and r²SCAN+rVV10 relaxed it to zero stress. This case tried 5 of them, with their atoms relaxed again in VASP.", "check_against_measurements": "This case has no verdict of its own. r²SCAN+rVV10's medians, with zero-point energy, were compared with measurements by marks that were set beforehand. Plain, melt-quenched amorphous SiO₂ passes, against silica glass. For He, Ne, H₂, O₂, Ar and N₂ the barriers to diffusion are off by 0.11 eV (14%) on average, and the permeabilities, at 200 to 1,000 °C, by a factor of 5. With Kr too, the permeabilities' activation energies are off by 0.16 eV (19%). Ar's barriers are too high, and O₂'s and N₂'s too low. SiO₂ of ordinary density that was built by bond switching is too open: its permeabilities are about 30 times too high, and their activation energies just miss their mark of 25%. A looser set of four barriers to diffusion, whose real films may differ from these cells, is off by 44%, and misses its mark of 35%. He's in amorphous ZrSiO₄ is within 1%, and water's is too low by under 10% in SiO₂ and by about a quarter in porous SiCOH, but H₂'s in hydrogenated carbon is six times too high. Against membranes that probably have pores or defects, with no mark, the activation energies of He and H₂ in SiC:H are six to eight times too high, and in the most methylated SiCOH, He's is about 20% too high and CO₂'s a third of the measured one. So a deposited film may pass a gas far more easily than these cells do.", "known_errors": "These are of the barrier to permeation in r²SCAN+rVV10, with percentages of the values' mean size. A case's cells scatter by 0.42 eV (37%) on average, as a standard deviation, so a median of five is itself rough. In cells of 22 films, nearly all of light elements, eight k-points or single points in a second code (our DFT code) each moved it by under 0.01 eV (under 1%) on average. Relaxing at the final settings moved it by 0.02 eV (1%), mostly through one cell that fell by a fifth. In the learned potential, eight copies of the cell with one molecule lowered it by 0.04 eV (3%) on average, and by up to 0.12 eV, in the 20 that converged. A harder search from another seed gave the same value, to 0.03 eV, in 24 of 28 cells, a lower one in two, a higher one in one, and no path in one. ", "film_alone": {"atoms_in_a_cell": {"Hf": 18, "O": 72, "Si": 18}, "density_g_per_cm3": 5.44, "median_gap_at_Γ_eV": {"r²SCAN+rVV10": 4.67, "rev-vdW-DF2": 4.16, "PBE0-D3(BJ)": 6.6, "r²SCAN": 4.69}}, "definitions": "A cell's path is the lowest that was found on which the gas can go on without end, in any one direction, through the periodic film. A window is a narrow place between two voids, and a top is a maximum of the energy along a path. The barrier to permeation is the highest top's energy minus the free gas's, and is negative where the whole path lies below that. The barrier to diffusion is that top's energy minus the cell's lowest site's, for a gas that has come to equilibrium among the sites. The gas has to stay whole, with no new covalent bond, though it may bind to a metal's ion, and H₂O, NH₃, HF and H₂ to any cation. Nothing here includes pinholes, cracks, grain boundaries, pores wider than a cell or transport after a reaction, any of which can carry far more in a real film. The potential searched the windows, dropping any hop in which the gas reacts, and it alone shows that a path joins up. DFT converged those of its tops that could be the highest, and their rivals, and then relaxed to both sides of the highest. A ring is a loop of the film's bonds at that top. The gas is followed in straight lines from the top to the minima on both sides, and may cross the smallest ring well before or after the top, which counts only if that ring is still whole. A larger ring is also named if one was found around the gas at the top. A top's lowest vibration is taken for the one along the path, and is left out. The gas's vibrations are harmonic, with the film held. One whose force constant is negative or under 0.05 eV/Å² is listed as soft, and is raised to that wherever it's used. The film's strain energy is that of its atoms as they stand, with the gas taken away, minus the relaxed film's. Two of the film's atoms count as bonded up to 0.33 Å beyond their covalent radii's sum, but not a metal to a metal, Si or Ge, nor two cations that only share an edge. A bond is listed as broken or made only if their distance also changes by more than 0.5 Å.", "cells_with_a_value": 5, "median_barrier_to_permeation_eV": {"r²SCAN+rVV10": 2.02, "rev-vdW-DF2": 2.17, "PBE0-D3(BJ)": 2.11, "r²SCAN": 2.33}, "methods_with_dispersion_agree_on_that": {"on_the_sign": true, "spread_eV": 0.15, "as_a_percent_of_r²SCAN+rVV10's": 7}, "median_barrier_to_diffusion_eV": {"r²SCAN+rVV10": 2.0, "rev-vdW-DF2": 2.04, "PBE0-D3(BJ)": 2.02, "r²SCAN": 2.04}, "r²SCAN+rVV10's_medians_with_the_gas's_zero-point_energy_eV": {"permeation": 2.05, "diffusion": 2.0}, "rough_permeability": {"about": "By transition-state theory at each cell's highest top alone: (kT/h) × (q_top/q_gas) × exp(−E/kT) × L²/(3V) ÷ RT. E is the barrier to permeation with no zero-point energy, L the path's repeat and V the cell's volume. q_top is the partition function of the gas's vibrations there, less the lowest, and q_gas the free ideal gas's in a unit volume, both from the bottoms of their wells. Every method takes r²SCAN+rVV10's vibrations. For a dilute gas, the flux through a film is this times the difference in pressure, divided by the thickness. It leaves out other paths and tops, tunnelling, the film's own motion and any change in the film on heating. It's therefore uncertain by a power of ten at best, and by many where the barrier is high, the film is cold or the cells differ.", "median_log10_of_mol_per_m_s_Pa": {"25 °C": {"r²SCAN+rVV10": -48.8, "rev-vdW-DF2": -51.3, "PBE0-D3(BJ)": -50.2, "r²SCAN": -53.9}, "200 °C": {"r²SCAN+rVV10": -36.0, "rev-vdW-DF2": -37.6, "PBE0-D3(BJ)": -36.9, "r²SCAN": -39.3}, "400 °C": {"r²SCAN+rVV10": -29.5, "rev-vdW-DF2": -30.6, "PBE0-D3(BJ)": -30.1, "r²SCAN": -31.8}, "900 °C": {"r²SCAN+rVV10": -22.9, "rev-vdW-DF2": -23.6, "PBE0-D3(BJ)": -23.3, "r²SCAN": -24.2}}, "r²SCAN+rVV10's_in_each_cell": {"25 °C": [-48.8, -52.4, -50.8, -37.1, -38.5], "200 °C": [-36.0, -38.4, -37.3, -28.5, -29.5], "400 °C": [-29.5, -31.2, -30.4, -24.2, -25.0], "900 °C": [-22.9, -24.0, -23.4, -19.7, -20.3]}}, "by_cell": {"cell 1": {"search": "The potential tried 72 windows and relaxed 22 hops among 20 sites, in 12,605 force calls. The path repeats after 11.6 Å. DFT was run at 2 of its 4 tops, and at 3 of rival paths.", "highest_top": {"energy_above_the_free_gas_eV": {"r²SCAN+rVV10": 2.02, "rev-vdW-DF2": 2.17, "PBE0-D3(BJ)": 2.11, "r²SCAN": 2.33}, "r²SCAN+rVV10": {"it_is": "a converged saddle", "zero-point_energy_above_the_free_gas's_eV": 0.03, "gas's_wavenumbers_per_cm": [160, 290], "nearest_contacts_Å": "Ar···O 2.47, Ar···O 2.64, Ar···O 2.67, Ar···O 2.83, Ar···O 2.83, Ar···Hf 2.93", "gas's_Bader_charge": -0.01, "from_its_centre_to_the_untouched_film's_nearest_atom_Å": 1.96, "film's_largest_move_Å": "O 0.81", "film's_strain_energy_eV": 1.11, "film's_bonds_changed": {"made": {"Hf–O": 1}}, "film's_atoms_within_4_Å_of_that_centre": "O 0.41 -2.40 0.42; O -0.80 1.75 1.81; O 1.04 2.45 -0.02; O -1.64 1.49 -1.77; O -0.98 -1.92 -1.84; Hf 0.29 2.18 -1.94; Si 0.63 2.41 1.54; O 0.64 0.41 -2.88; Si -0.79 -2.93 -0.53; Si 1.99 -2.67 0.60; O 2.97 -1.49 1.15; Hf -1.55 -0.14 -3.20; O -2.16 -2.97 0.29; O 1.56 1.95 2.77; O -2.97 2.24 0.47; O 1.56 -0.95 3.27; Si -2.36 2.14 1.98; Si -2.46 2.70 -0.98; O 3.31 -0.14 -2.11; O -3.78 -1.07 -0.46"}}, "barrier_to_diffusion_eV": {"r²SCAN+rVV10": 2.0, "rev-vdW-DF2": 2.04, "PBE0-D3(BJ)": 2.02, "r²SCAN": 2.04}, "the_step_across_that_top_in_r²SCAN+rVV10": {"gas's_move_Å": 3.3, "film's_largest_move_Å": 1.0, "smallest_ring_found_that_the_gas_passes_through": "Hf₃Si₄O₇", "top_above_the_minima_on_its_two_sides,_at_the_relaxations'_settings_eV": [1.02, 0.37]}}, "cell 2": {"search": "The potential tried 72 windows and relaxed 17 hops among 19 sites, in 11,866 force calls. The path repeats after 11.3 Å. DFT was run at 1 of its 4 tops, and at 1 of rival paths.", "highest_top": {"energy_above_the_free_gas_eV": {"r²SCAN+rVV10": 2.22, "rev-vdW-DF2": 2.36, "PBE0-D3(BJ)": 2.36, "r²SCAN": 2.52}, "r²SCAN+rVV10": {"it_is": "a converged saddle", "zero-point_energy_above_the_free_gas's_eV": 0.03, "gas's_wavenumbers_per_cm": [260, 280], "nearest_contacts_Å": "Ar···O 2.58, Ar···O 2.59, Ar···O 2.60, Ar···O 2.63, Ar···Hf 2.71, Ar···O 2.76", "gas's_Bader_charge": -0.01, "from_its_centre_to_the_untouched_film's_nearest_atom_Å": 2.04, "film's_largest_move_Å": "O 0.60", "film's_strain_energy_eV": 0.88, "film's_bonds_changed": "none", "film's_atoms_within_4_Å_of_that_centre": "O -0.08 1.87 -1.78; O 2.53 -0.26 -0.53; O -2.12 1.42 0.49; O 0.20 -2.33 1.20; Hf 1.38 0.66 -2.24; O 0.22 -0.25 2.74; Hf 1.55 -2.32 -0.20; Si -0.68 -1.54 2.31; O -2.08 -0.92 1.81; O 1.02 -1.55 -2.24; Si -2.86 0.02 0.74; O -3.12 -0.90 -0.55; Hf -1.86 2.55 -1.14; Si 0.22 1.02 3.71; O 0.97 2.29 3.09"}}, "barrier_to_diffusion_eV": {"r²SCAN+rVV10": 2.25, "rev-vdW-DF2": 2.22, "PBE0-D3(BJ)": 2.31, "r²SCAN": 2.28}, "the_step_across_that_top_in_r²SCAN+rVV10": {"gas's_move_Å": 5.3, "film's_largest_move_Å": 0.3, "smallest_ring_found_that_the_gas_passes_through": "Hf₃Si₂O₅", "top_above_the_minima_on_its_two_sides,_at_the_relaxations'_settings_eV": [1.24, 2.07]}}, "cell 3": {"search": "The potential tried 71 windows and relaxed 8 hops among 16 sites, in 8,079 force calls. The path repeats after 11.5 Å. DFT was run at 2 of its 5 tops, and at 0 of rival paths.", "highest_top": {"energy_above_the_free_gas_eV": {"r²SCAN+rVV10": 2.15, "rev-vdW-DF2": 2.28, "PBE0-D3(BJ)": 2.33, "r²SCAN": 2.45}, "r²SCAN+rVV10": {"it_is": "a converged saddle", "zero-point_energy_above_the_free_gas's_eV": 0.02, "gas's_wavenumbers_per_cm": [120, 280], "nearest_contacts_Å": "Ar···O 2.58, Ar···O 2.61, Ar···Hf 2.72, Ar···Hf 2.80, Ar···O 2.90, Ar···O 2.97", "gas's_Bader_charge": 0.0, "from_its_centre_to_the_untouched_film's_nearest_atom_Å": 1.53, "film's_largest_move_Å": "O 1.10", "film's_strain_energy_eV": 1.48, "film's_bonds_changed": "none", "film's_atoms_within_4_Å_of_that_centre": "O -1.41 1.03 -1.90; O 1.60 -0.52 1.99; Hf 0.03 0.39 2.69; Hf -0.16 -0.36 -2.77; O 0.74 -1.99 -1.97; O -1.56 -0.70 2.42; Si -2.58 1.53 -0.96; O 1.43 0.77 -2.70; Si 2.71 -1.22 1.07; O -3.17 0.32 -0.05; O 3.25 -0.20 -0.04; O 2.14 -2.48 0.25; O -0.22 2.37 2.58; O -2.16 2.81 -0.05; Si 1.81 -3.02 -1.25"}}, "barrier_to_diffusion_eV": {"r²SCAN+rVV10": 2.41, "rev-vdW-DF2": 2.45, "PBE0-D3(BJ)": 2.52, "r²SCAN": 2.44}, "the_step_across_that_top_in_r²SCAN+rVV10": {"gas's_move_Å": 4.6, "film's_largest_move_Å": 0.6, "smallest_ring_found_that_the_gas_passes_through": "Hf₃Si₄O₇", "top_above_the_minima_on_its_two_sides,_at_the_relaxations'_settings_eV": [1.56, 2.21]}}, "cell 4": {"search": "The potential tried 71 windows and relaxed 10 hops among 17 sites, in 8,118 force calls. The path repeats after 16.3 Å. DFT was run at 2 of its 8 tops, and at 0 of rival paths.", "highest_top": {"energy_above_the_free_gas_eV": {"r²SCAN+rVV10": 1.35, "rev-vdW-DF2": 1.4, "PBE0-D3(BJ)": 1.47, "r²SCAN": 1.64}, "r²SCAN+rVV10": {"it_is": "a converged saddle", "zero-point_energy_above_the_free_gas's_eV": 0.03, "gas's_wavenumbers_per_cm": [160, 260], "nearest_contacts_Å": "Ar···O 2.48, Ar···O 2.66, Ar···O 2.72, Ar···O 2.83, Ar···Si 2.93, Ar···Hf 3.01", "gas's_Bader_charge": 0.0, "from_its_centre_to_the_untouched_film's_nearest_atom_Å": 1.48, "film's_largest_move_Å": "O 1.32", "film's_strain_energy_eV": 0.77, "part_of_that_which_stays_once_the_film_is_relaxed_without_the_gas_eV": 0.26, "film's_bonds_changed": {"made": {"Hf–O": 1, "Si–O": 1}}, "film's_atoms_within_4_Å_of_that_centre": "O -1.80 0.10 1.71; O 1.72 0.28 -2.01; O 1.53 -2.12 0.75; O -0.55 1.73 -2.17; Si 1.09 1.84 -2.00; Hf 2.36 -1.53 -1.09; O 1.44 2.72 -0.71; O -0.13 -1.61 2.83; O -0.18 -3.13 -1.00; Si -1.41 -0.64 3.06; Si 1.32 -2.20 2.39; Si -3.08 1.06 1.44; O -2.59 2.47 0.86"}}, "barrier_to_diffusion_eV": {"r²SCAN+rVV10": 1.67, "rev-vdW-DF2": 1.67, "PBE0-D3(BJ)": 1.76, "r²SCAN": 1.74}, "the_step_across_that_top_in_r²SCAN+rVV10": {"gas's_move_Å": 4.4, "film's_largest_move_Å": 0.3, "smallest_ring_found_that_the_gas_passes_through": "Hf₃Si₄O₇", "larger_ring_found_around_the_gas_at_the_top": "Hf₂Si₆O₈", "top_above_the_minima_on_its_two_sides,_at_the_relaxations'_settings_eV": [1.0, 0.97]}}, "cell 5": {"search": "The potential tried 71 windows and relaxed 5 hops among 17 sites, in 7,280 force calls. The path repeats after 11.7 Å. DFT was run at 1 of its 3 tops, and at 0 of rival paths.", "highest_top": {"energy_above_the_free_gas_eV": {"r²SCAN+rVV10": 1.42, "rev-vdW-DF2": 1.51, "PBE0-D3(BJ)": 1.55, "r²SCAN": 1.72}, "r²SCAN+rVV10": {"it_is": "the highest of a few structures that were relaxed across the path, as no saddle converged near the proposed one", "zero-point_energy_above_the_free_gas's_eV": 0.03, "gas's_wavenumbers_per_cm": [160, 270], "nearest_contacts_Å": "Ar···O 2.61, Ar···O 2.64, Ar···O 2.66, Ar···O 2.75, Ar···O 2.92, Ar···Hf 2.98", "gas's_Bader_charge": -0.02, "from_its_centre_to_the_untouched_film's_nearest_atom_Å": 2.01, "film's_largest_move_Å": "O 0.61", "film's_strain_energy_eV": 0.69, "film's_bonds_changed": "none", "film's_atoms_within_4_Å_of_that_centre": "O -1.83 1.66 -0.84; O 0.46 -2.55 0.48; O 2.48 -0.98 -0.07; O 0.18 2.65 0.70; O -2.36 -0.94 -1.44; Hf 1.83 -1.56 1.75; O -0.10 -1.53 2.65; Si -2.91 0.47 -0.86; Si -1.23 2.90 -0.03; O 2.16 0.38 2.37; O -3.21 0.17 0.72; Si 3.39 0.31 -0.29; Hf 1.72 2.40 1.87; O 3.15 1.72 0.47; O 1.43 2.84 -1.73; O 0.24 -2.68 -2.63; Hf -1.65 -2.09 -2.84; O 3.35 0.79 -1.87; O 1.39 1.03 -3.60; O 0.38 2.00 3.44"}}, "barrier_to_diffusion_eV": {"r²SCAN+rVV10": 1.76, "rev-vdW-DF2": 1.8, "PBE0-D3(BJ)": 1.85, "r²SCAN": 1.84}, "the_step_across_that_top_in_r²SCAN+rVV10": {"gas's_move_Å": 5.1, "film's_largest_move_Å": 0.3, "smallest_ring_found_that_the_gas_passes_through": "Hf₄Si₂O₆", "top_above_the_minima_on_its_two_sides,_at_the_relaxations'_settings_eV": [1.15, 0.8]}}}, "run_times": ["r²SCAN+rVV10 relaxation and vibrations of the free gas, in VASP (1 atoms): 98 s on 16 vCPUs (Intel Xeon).", "single points in r²SCAN+rVV10, then rev-vdW-DF2, then r²SCAN, then PBE0-D3(BJ), in VASP, 16 runs (1 to 109 atoms): 177 to 2,904 s each on 16 vCPUs (AMD EPYC, Intel Xeon).", "r²SCAN+rVV10 relaxation of the film alone, in VASP, 10 runs (108 atoms): 361 to 2,227 s each on 16 vCPUs (AMD EPYC, Intel Xeon).", "the search for sites and paths with the learned potential PET-MAD-S 1.6, 5 runs (109 atoms): 728 to 2,368 s each on 16 vCPUs (AMD EPYC, Intel Xeon).", "r²SCAN+rVV10 relaxation of the gas at a site, in VASP, 11 runs (109 atoms): 197 to 733 s each on 16 vCPUs (AMD EPYC, Intel Xeon).", "r²SCAN+rVV10 search for the saddle at a top, in VASP, 12 runs (109 atoms): 467 to 1,063 s each on 16 vCPUs (AMD EPYC, Intel Xeon).", "r²SCAN+rVV10 relaxations from both sides of the highest top, in VASP, 5 runs (109 atoms): 1,272 to 4,646 s each on 16 vCPUs (AMD EPYC, Intel Xeon).", "single points in r²SCAN+rVV10, in VASP, 10 runs (108 atoms): 307 to 516 s each on 16 vCPUs (AMD EPYC, Intel Xeon).", "r²SCAN+rVV10 vibrations of the gas in the held film, in VASP, 10 runs (109 atoms): 485 to 835 s each on 16 vCPUs (AMD EPYC, Intel Xeon)."]}